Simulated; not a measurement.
{"formula": "NiPtAg2", "space_group": "P4mm", "property": "altermagnetism and spin splitting", "method": {"name": "r²SCAN", "program": "dft", "known_error": "Its classing of a given order agreed with a second analysis for all 137 antiferromagnets in our tests, so it is as sure as the calculated order and structure."}, "notes": ["The values leave out spin–orbit coupling.", "The remaining notes are on the crystal's structure and ground state.", "r²SCAN can give a metal moments that are too large, or that the real one lacks, and can choose the wrong order."], "caution": "The crystal's structure or ground state is in some doubt; see the notes after the results.", "values": {"is_altermagnet": false, "largest_spin_moment_within_a_sphere_μB": 0.9}, "structure": {"cell": {"a": 2.792, "c": 7.749}, "sites": [["Ni", "1a", 0, 0, 0], ["Pt", "1b", 0.5, 0.5, 0.2097], ["Ag", "1a", 0, 0, 0.4821], ["Ag", "1b", 0.5, 0.5, 0.7604]], "relaxed_in": "r²SCAN", "starting_structure": "a calculated one from the Alexandria database"}, "ground_state": {"method": "r²SCAN", "program": "dft", "energy_above_hull_meV_per_atom": 103, "magnetic_order": "antiferromagnetic", "kind_of_order_is_decided_in_this_method": false}, "notes_on_the_results": {"notes": ["In the calculated order, spins are parallel out to 6.24 Å, and opposed in half of the Ni–Ni pairs at 7.75 Å and in none at 7.90 Å. The real crystal's pattern can be another.", "It isn't an altermagnet, since a translation takes one spin's atoms to the other's, which makes the two spins' bands the same at every k-point. None of the orders that were searched is one.", "The remaining notes are on the crystal's structure and ground state.", "The magnetic order is undecided, since the lowest states are too close to rank with confidence."]}}